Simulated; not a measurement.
{"formula": "Rb2Pu3O8(TeO3)2", "space_group": "P-1", "property": "relaxed structure and formation energy", "method": {"name": "r²SCAN+U (U = 1 eV on Pu)", "program": "dft", "known_error": "On 18 oxides and halides of Np and Pu in our tests, each left out of the fit of its elements' energies, it missed measured formation enthalpies by 0.04 eV per atom on average, but, partly against estimated enthalpies, it put some halides 0.05 to 0.27 too low."}, "notes": ["A learned potential took the relaxation's first steps, and DFT finished it. No distortion of lower symmetry was looked for, except any that an order of spins or orbitals brings, so the crystal may be unstable against one.", "The values with spin–orbit coupling rest on a further run, with no atom moved and the spins started along c. All the others leave it out.", "The hull is built from a list of measured and predicted phases of these elements, in the same method. Most of those were relaxed by a learned potential and then loosely by DFT, which in a few left the potential's cell as it was.", "The energies of the metals with a U, and of O₂, F₂ and Cl₂, each have a shift that is fitted to measured formation enthalpies.", "The density takes Pu's mass number as 244.", "A label such as Pu1 counts that element's sites, in the structure's order.", "The formation energy is relative to bcc Rb, Pu's fitted energy, trigonal Te and O₂'s fitted energy.", "Our list of phases has no other structure of this formula, so none was compared.", "The moments on plutonium are the spins alone, without the orbital moment, which opposes the spin and is usually as large or larger. The real moments on plutonium, and their order, may be quite different, or they may vanish.", "Plutonium has no stable isotope, so this crystal is radioactive.", "The formation energy isn't corrected for spin–orbit coupling.", "In our tests on NpO₂ and PuO₂, the gap in r²SCAN+U was 0.9 to 1.4 eV too narrow (against the measured gaps in McCleskey et al., J. Appl. Phys. 113, 013515, 2013).", "With spin–orbit coupling a gap in r²SCAN+U is usually too narrow, so it needn't be nearer the real one than the gap without.", "r²SCAN+U can choose the wrong magnetic order, or give one to a crystal that really has none."], "caution": "Some of these results are doubtful; see the notes after them.", "values": {"formation_energy_eV_per_atom": -2.236, "energy_above_hull_meV_per_atom": 69, "band_gap_eV": 1.5, "gap_is_direct": true, "least_direct_gap_eV": 1.5, "density_g_per_cm3": 6.11, "volume_Å3_per_atom": 17.89, "magnetic_order": "ferromagnetic", "kind_of_order_is_decided_in_this_method": false, "net_moment_μB_per_formula_unit": 6.0, "band_gap_with_spin_orbit_eV": 1.39, "dimensions_of_bonding": 3, "is_polar": false, "nearest_neighbours_Å": {"Pu–O": 1.77, "Te–O": 1.86, "Rb–O": 2.88}, "neighbours": {"Rb": "9 O at 2.88 to 3.44 Å [1 more O at 3.88 Å]", "Pu1": "6 O (2 at 1.79, 2 at 2.20 and 2 at 2.36 Å, the nearest two 180° apart)", "Pu2": "7 O (2 at 1.77 to 1.78 and 5 at 2.27 to 2.47 Å, the nearest two 177° apart) [distorted PuO₇ pentagonal bipyramid]", "Te": "3 O (1 at 1.86 and 2 at 1.88 Å) [TeO₃ trigonal pyramid]", "O1": "1 Te at 1.88 Å, 2 Pu at 2.36 and 2.47 Å and 1 Rb at 3.44 Å", "O2 and O7": "1 Pu at 1.78 to 1.79 Å and 2 Rb at 2.90 to 3.15 Å", "O3": "1 Te at 1.88 Å, 1 Pu at 2.42 Å and 1 Rb at 2.89 Å", "O4": "3 Pu (1 at 2.20, 1 at 2.27 and 1 at 2.34 Å) and 1 Rb at 3.16 Å", "O5": "1 Te at 1.86 Å, 1 Pu at 2.31 Å and 1 Rb at 3.40 Å", "O6": "1 Pu at 1.77 Å and 1 Rb at 2.88 Å"}, "shortest_distances_of_other_pairs_Å": {"Pu–Pu": 3.76, "Rb–Te": 3.77}, "lowest_mixture_of_other_formulas": [{"formula": "Rb2Te2O7", "space_group": "Pbam", "share_of_atoms": 0.524, "formation_energy_eV_per_atom": -1.444, "structure_is_by_analogy": true}, {"formula": "PuO2", "space_group": "Fm-3m", "share_of_atoms": 0.429, "formation_energy_eV_per_atom": -3.613, "structure_is_from": "the Materials Project"}, {"formula": "O2", "share_of_atoms": 0.048}], "energy_above_that_mixture_meV_per_atom": 69}, "structure": {"cell": {"a": 6.969, "b": 7.066, "c": 8.281, "alpha": 105.25, "beta": 100.32, "gamma": 100.39}, "sites": [["Rb", "2i", 0.2895, 0.6163, 0.1766], ["Pu", "1a", 0, 0, 0], ["Pu", "2i", 0.3983, 0.8266, 0.7733], ["Te", "2i", 0.1468, 0.312, 0.4666], ["O", "2i", 0.0332, 0.7646, 0.7512], ["O", "2i", 0.0412, 0.2015, 0.9081], ["O", "2i", 0.2023, 0.5913, 0.4996], ["O", "2i", 0.3165, 0.987, 0.028], ["O", "2i", 0.3587, 0.2563, 0.3697], ["O", "2i", 0.3804, 0.0302, 0.6895], ["O", "2i", 0.4058, 0.6152, 0.8507]], "relaxed_in": "r²SCAN+U (U = 1 eV on Pu)", "before_relaxation": {"source": "a guess, made by putting other elements into another crystal's structure, and relaxing or resizing it with learned potentials", "space_group": "P-1", "cell": {"a": 6.902, "b": 7.346, "c": 8.353, "alpha": 108.35, "beta": 100.56, "gamma": 97.66}, "sites": [["Rb", "2i", 0.2989, 0.6248, 0.183], ["Pu", "1a", 0, 0, 0], ["Pu", "2i", 0.395, 0.8278, 0.7691], ["Te", "2i", 0.155, 0.3223, 0.4782], ["O", "2i", 0.032, 0.7911, 0.7386], ["O", "2i", 0.038, 0.211, 0.9336], ["O", "2i", 0.1909, 0.585, 0.4901], ["O", "2i", 0.3132, 0.9941, 0.0288], ["O", "2i", 0.3696, 0.2633, 0.3793], ["O", "2i", 0.3811, 0.0255, 0.6882], ["O", "2i", 0.4001, 0.6212, 0.8423]]}}, "notes_on_the_results": {"notes": ["Through its 6 O, Pu1 shares edges with 2 Pu, and corners with 2 Pu (Pu–O–Pu 133°) and 2 Te. Through its 7 O, Pu2 shares edges with 2 Pu, and corners with 1 Pu and 3 Te. Through its 3 O, Te shares corners with 4 Pu. That count leaves out Rb.", "The magnetic order is undecided, since the lowest states are too close to rank with confidence.", "Occupations of the f shells' natural orbitals, out of 1 for each spin, with U = 1 eV on Pu: Pu1, majority 0.99, 0.98, 0.66, 0.36, 0.32, 0.14, 0.13 and minority 0.57, 0.26, 0.23, 0.13, 0.08, 0.06, 0.01; Pu2, majority 0.99, 0.98, 0.67, 0.34, 0.33, 0.12, 0.11 and minority 0.59, 0.24 × 2, 0.11, 0.08, 0.05, 0.02. These 5f orbitals are found without spin–orbit coupling, which would mix them, so the real states are combinations of them.", "The electrons with a U may settle in several states, and this is the lowest that a search found in this cell.", "The band gap is direct, at Γ. Both edges of the gap belong to the majority spin. The conduction bands are as low at the zone-boundary point k = (0, 0.5, 0), to within 0.01 eV. Here k is in the reciprocal axes of the conventional cell."]}, "run_times": {"relaxation_and_ground_state": ["The learned potential PET-OMat, first guess at the structure, which DFT may not use (21 atoms): 8 s on 4 vCPUs (AMD EPYC).", "r²SCAN+U single point, 31 runs (spin-polarised): from 25 s (21 atoms, 36 k-points, light settings) to 6.1 min (84 atoms, 12 k-points, light settings) on 16 vCPUs, summing to 50 min.", "r²SCAN+U single point, 3 runs (21 atoms, light settings): from 46 s to 98 s (both of those: 18 k-points, spin-polarised) on 4 vCPUs (Intel Xeon), summing to 4.0 min.", "r²SCAN+U search for the lowest filling of the orbitals, 2 runs (21 atoms, 8 k-points, spin-polarised, light settings): 82 s to 1.8 min each on 4 vCPUs (Intel Xeon).", "r²SCAN+U relaxation, 2 runs (21 atoms, 60 k-points, spin-polarised): 4.5 min (2 steps) and 16 min (15 steps) on 16 vCPUs (Intel Xeon).", "r²SCAN+U single point with band energies, 3 runs (21 atoms, spin-polarised): from 47 s (18 k-points, bands at 16 k-points) to 4.9 min (128 k-points, bands at 144 k-points) on 16 vCPUs (Intel Xeon), summing to 9.2 min.", "r²SCAN+U+SOC single point with band energies, 2 runs (21 atoms, 18 k-points): 3.3 min (bands at 16 k-points) and 32 min (with a search for the band edges over many further k-points) on 16 vCPUs (Intel Xeon).", "Together these used 31 vCPU-hours."]}}